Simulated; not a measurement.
{"material": "amorphous As₂₅Ge₇Sb₆Te₆₂", "family": "infrared chalcogenide glasses", "design": {"base": "Te", "second": "Sb", "second_percent": 6, "third": "Ge", "third_percent": 7, "fourth": "As", "fourth_percent": 25}, "nominal_atomic_percent": {"As": 25.0, "Ge": 7.0, "Sb": 6.0, "Te": 62.0}, "method": "One cell of this glass, which learned potentials quenched from the melt and DFT then relaxed. One cell's values scatter about the glass's. The melts were cooled under a load, which was chosen to bring six trial glasses near their measured densities. So fast a quench leaves more disorder than a real glass has, and the composition may really crystallise or unmix. VASP then calculated the cells in r²SCAN+rVV10 at one k-point, without spin. A cell counts as relaxed if no force is over 0.15 eV/Å. A learned potential proposes how the ions follow a strain or a field, and directions in which it slides are pinned. That can leave one cell's modulus a fifth too high. The moduli are Voigt's averages, an upper bound. Neighbours are counted within 0.4 Å of the sum of their covalent radii but not across four-membered rings, and their means are over the atoms. The mean bond length averages each kind of bond's median. The formation energy is from the elements' crystals and molecules, whose runs had their own cutoff and k-meshes, with no correction. The electrons' responses are plain r²SCAN's. The spectrum is of independent electrons on a finer mesh, with the empty bands raised by HSE06's shift. Tauc's line is fitted where α is 100,000 to 400,000 per cm. The index is at 1550 nm, from that spectrum alone. The index leaves out the defects' absorption, below the Tauc gap or under 0.25 eV in r²SCAN. A nearly gapless cell's index can be a fifth from the others'.", "check_against_measurements": {"summary": "Against measurements on chalcogenide films and glasses, this method's mean error, and its root-mean-square error in a change, were: density 3% low and 4% (32 cases, and 1 with no value); Young's modulus 14% low and 20% (32 cases); index 7% high and 11% (18 cases); dielectric constant κ 4% high and 24% (8 cases, and 2 with no value); Tauc gap 22% low and 29% (27 cases). Over amorphous materials of all sorts, they were 1% high and 2% for 50 bond lengths, and 1% high and 13% for 53 coordination numbers. Between like materials the Tauc gap did no better than predicting no change. There were too few cases to judge dielectric constant κ. No formation energy or thermal conductivity was compared.", "properties": {"density": {"bar": "met", "least_change_taken_as_resolved": "10%"}, "Young's modulus": {"bar": "missed, with an error in a change of 20%, against a bar of 13% and 44% for predicting no change", "least_change_taken_as_resolved": "22%"}, "refractive index": {"bar": "missed, with an error in a change of 11%, against a bar of 3.5% and 22% for predicting no change", "least_change_taken_as_resolved": "13%"}, "mean bond length": {"bar": "missed, with an error in a change of 2.7% among films, against a bar of 2% and 22% for predicting no change", "least_change_taken_as_resolved": "4%"}, "mean coordination number": {"bar": "missed, with an error in a change of 13% (15% among films), against a bar of 10% and 69% for predicting no change", "least_change_taken_as_resolved": "17%"}}, "failed": {"Tauc gap, between like materials": "an error in a change of 29%, against a bar of 9% and 24% for predicting no change"}}, "atoms_in_the_cell": {"As": 26, "Ge": 7, "Sb": 6, "Te": 64}, "density_g_per_cm3": 5.558, "youngs_modulus_gpa": 20.754, "mean_coordination": 2.621, "mean_bond_length_angstrom": 2.735, "formation_energy_ev_per_atom": 0.08, "refractive_index": 4.983, "tauc_gap_ev": 0.518, "bulk_modulus_gpa": 18.16, "shear_modulus_gpa": 7.924, "hse06_gap_between_levels_at_gamma_ev": 0.738, "failures": ["It gave no response to a field. The electrons didn't reach self-consistency."], "structure_from_the_learned_potential": {"cubic_cell_side_angstrom": 14.919, "positions_angstrom": {"As": [[1.557, 10.644, 4.547], [4.345, 6.078, 4.015], [13.284, 10.814, 12.149], [5.458, 1.812, 8.783], [5.07, 12.222, 13.796], [12.385, 1.258, 3.186], [1.03, 6.822, 0.744], [4.338, 3.875, 12.23], [13.998, 4.908, 3.388], [13.252, 12.864, 10.841], [7.415, 14.415, 1.383], [4.689, 1.169, 14.466], [7.465, 2.791, 7.739], [11.129, 14.748, 12.7], [5.124, 0.153, 6.966], [2.047, 3.739, 8.956], [10.094, 0.688, 9.333], [4.995, 14.209, 1.102], [9.121, 2.945, 9.577], [12.714, 8.802, 10.85], [1.449, 14.166, 13.024], [4.027, 3.347, 7.479], [4.184, 11.207, 7.124], [7.926, 3.363, 1.54], [0.24, 7.394, 13.377], [2.523, 4.665, 5.014]], "Ge": [[10.691, 10.182, 1.586], [11.038, 9.837, 9.4], [4.195, 7.517, 13.633], [1.424, 14.724, 8.591], [9.879, 12.991, 3.815], [6.288, 5.263, 5.351], [12.821, 3.169, 4.708]], "Sb": [[0.525, 4.843, 12.609], [11.542, 4.262, 12.48], [7.254, 12.64, 9.526], [13.681, 13.387, 5.512], [1.233, 13.388, 1.656], [9.633, 6.822, 0.456]], "Te": [[5.372, 10.759, 11.589], [2.487, 7.284, 7.505], [14.855, 8.838, 9.351], [14.373, 2.992, 6.816], [1.919, 1.656, 10.519], [8.462, 9.427, 0.452], [7.063, 5.764, 0.906], [7.776, 12.798, 14.269], [6.888, 8.974, 3.989], [12.365, 7.07, 6.629], [3.518, 11.896, 3.309], [1.344, 3.694, 2.834], [6.448, 5.285, 8.012], [9.914, 8.133, 7.74], [10.395, 3.967, 5.427], [1.086, 12.196, 6.672], [4.33, 13.304, 8.815], [9.01, 10.21, 11.023], [0.906, 12.591, 10.485], [3.55, 5.098, 14.46], [4.508, 8.249, 5.513], [3.521, 9.528, 8.996], [2.005, 11.867, 14.204], [3.016, 5.516, 10.612], [2.241, 8.715, 12.37], [4.611, 14.421, 12.38], [7.928, 2.071, 14.127], [6.983, 10.942, 7.144], [9.921, 6.672, 12.559], [0.402, 6.255, 5.379], [7.091, 8.812, 8.899], [8.253, 14.442, 7.502], [8.37, 6.752, 4.665], [6.649, 2.71, 4.769], [3.985, 0.176, 3.361], [13.691, 1.766, 14.796], [10.46, 3.801, 2.101], [6.772, 4.804, 11.994], [13.464, 5.144, 10.574], [2.066, 1.362, 14.886], [10.634, 0.292, 4.976], [11.021, 4.092, 8.22], [14.855, 0.423, 3.88], [10.868, 11.157, 13.064], [14.427, 11.496, 3.074], [12.496, 9.065, 0.075], [13.696, 0.463, 7.815], [10.419, 11.121, 5.561], [13.981, 7.944, 2.199], [12.323, 1.481, 11.096], [4.836, 8.918, 0.8], [8.771, 14.748, 11.464], [11.175, 9.044, 3.895], [14.03, 13.795, 14.458], [2.158, 9.048, 1.589], [13.271, 4.806, 14.699], [7.328, 12.784, 3.529], [13.825, 9.4, 6.863], [11.098, 12.755, 1.546], [6.263, 7.574, 12.063], [10.693, 1.462, 14.811], [2.723, 1.255, 6.377], [11.828, 12.294, 8.683], [4.721, 2.877, 2.733]]}}, "structure_relaxed_by_dft": {"cubic_cell_side_angstrom": 15.025, "positions_angstrom": {"As": [[1.753, 10.626, 4.72], [4.022, 6.154, 3.893], [13.446, 11.103, 12.426], [5.534, 1.92, 8.586], [4.919, 12.157, 14.03], [12.31, 1.403, 3.321], [0.943, 6.882, 0.779], [4.666, 3.765, 12.49], [13.755, 5.118, 3.797], [13.572, 13.121, 11.034], [7.381, 14.713, 1.812], [4.689, 1.378, 0.378], [7.506, 2.817, 7.316], [11.14, 14.723, 12.259], [5.072, 0.079, 6.958], [2.222, 3.864, 9.165], [9.981, 0.884, 9.169], [5.04, 14.108, 1.242], [8.825, 3.084, 9.386], [12.893, 9.088, 11.113], [1.835, 14.173, 12.9], [3.881, 3.331, 7.392], [4.262, 11.167, 7.409], [8.245, 3.322, 1.199], [0.038, 7.418, 13.538], [2.324, 4.564, 4.855]], "Ge": [[10.729, 10.287, 1.855], [11.208, 10.139, 9.68], [4.052, 7.56, 13.621], [1.584, 14.806, 8.803], [10.094, 13.051, 4.11], [6.085, 4.983, 4.716], [12.752, 3.217, 5.014]], "Sb": [[0.235, 4.848, 12.765], [11.427, 4.504, 11.943], [7.473, 12.773, 9.49], [13.93, 13.367, 5.404], [1.113, 13.915, 1.702], [9.999, 7.202, 0.075]], "Te": [[5.356, 10.72, 11.782], [2.476, 7.157, 7.856], [14.97, 9.118, 9.475], [14.371, 2.852, 7.078], [1.986, 1.729, 10.705], [8.541, 9.626, 0.503], [7.272, 5.768, 0.559], [8.192, 13.738, 14.556], [6.664, 8.837, 3.87], [12.523, 7.351, 6.673], [4.048, 11.386, 3.6], [0.831, 3.948, 2.734], [6.812, 5.379, 7.198], [10.016, 8.277, 8.21], [10.408, 4.301, 5.638], [1.418, 12.612, 6.467], [4.403, 13.388, 8.968], [9.187, 10.606, 11.318], [1.137, 12.552, 10.712], [3.533, 5.136, 14.478], [4.576, 7.887, 5.792], [3.669, 9.389, 9.28], [2.187, 12.063, 14.458], [4.029, 5.302, 10.441], [2.013, 8.683, 12.427], [4.559, 14.303, 12.544], [8.963, 2.837, 13.683], [6.911, 10.807, 7.112], [9.958, 7.109, 12.332], [0.31, 6.145, 5.732], [7.317, 8.935, 9.164], [8.281, 14.467, 7.411], [7.99, 6.451, 3.459], [6.398, 2.399, 4.304], [3.812, 14.241, 3.597], [13.569, 1.566, 14.704], [10.521, 3.877, 2.296], [7.086, 4.937, 12.515], [13.754, 5.268, 10.451], [2.093, 1.386, 0.083], [10.769, 0.311, 5.197], [10.76, 4.541, 8.438], [14.864, 0.544, 3.933], [11.018, 11.461, 13.374], [14.866, 11.472, 3.119], [12.523, 9.227, 0.186], [13.918, 0.246, 7.934], [10.348, 11.054, 5.803], [13.937, 7.851, 2.245], [12.267, 1.663, 11.016], [4.786, 8.848, 0.725], [8.624, 0.048, 11.27], [11.256, 9.007, 4.104], [14.147, 13.763, 14.604], [2.153, 9.081, 1.643], [12.917, 4.626, 14.444], [7.578, 12.74, 3.543], [13.945, 9.705, 7.004], [11.532, 12.793, 1.976], [6.312, 8.019, 12.337], [10.653, 0.612, 14.778], [2.685, 1.194, 6.425], [12.074, 12.562, 8.942], [4.035, 2.343, 2.796]]}}, "run_times": ["melt and quench on a learned NEP in LAMMPS, and an anneal on PET-MAD-S 1.6, 6 runs (97 to 103 atoms): 1,102 to 1,328 s each on 4 vCPUs (AMD EPYC).", "r²SCAN+rVV10 relaxation in VASP, 6 runs (97 to 103 atoms): 876 to 3,012 s each on 16 vCPUs (AMD EPYC, Intel Xeon).", "r²SCAN response to a field in VASP, with no result, 3 runs: 60 to 14,228 s each on 16 vCPUs (AMD EPYC, Intel Xeon).", "r²SCAN+rVV10 elastic constants in VASP, 6 runs (97 to 103 atoms): 1,189 to 2,687 s each on 16 vCPUs (AMD EPYC, Intel Xeon).", "HSE06 levels in VASP, 4 runs (97 to 103 atoms): 212 to 338 s each on 16 vCPUs (AMD EPYC, Intel Xeon).", "r²SCAN optical spectrum in VASP, 4 runs (97 to 103 atoms): 566 to 767 s each on 16 vCPUs (AMD EPYC).", "r²SCAN response to a field in VASP (103 atoms): 4,338 s on 16 vCPUs (AMD EPYC).", "r²SCAN+rVV10 force constants in VASP (103 atoms): 546 s on 16 vCPUs (Intel Xeon)."]}